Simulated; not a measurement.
{"formula": "LaYGaSn", "space_group": "Amm2", "property": "plasma frequency and Fermi velocity", "method": {"name": "r²SCAN", "program": "The DFT code and BoltzTraP2 26.3.1", "known_error": "In our tests on 28 metals, its plasma frequencies missed the measured ones by 13% in the median and were mostly too high, most of all in the magnets Fe and FeSn, at 1.7 and 2.6 times the measured."}, "notes": ["BoltzTraP2 interpolated the bands from 1089 irreducible k-points. The sums over the Fermi surface are at 300 K, without spin–orbit coupling. The plasma frequency is Drude's, unscreened. All electrons are taken to have one mean free path λ, which isn't calculated. Correlations that make electrons heavier are left out.", "These are the figures of the magnetic order that is given, and can change much with that order."], "caution": "The crystal's structure or ground state is in some doubt; see the notes after the results.", "values": {"plasma_frequency_eV": 2.25, "rms_fermi_velocity_1e5_m_per_s": 3.69, "resistivity_times_mean_free_path_1e-16_ohm_m2": 38.2, "lowest_plasma_frequency_eV": 0.91, "highest_plasma_frequency_eV": 3.58, "resistivity_times_mean_free_path_along_best_axis_1e-16_ohm_m2": 15.6, "resistivity_times_mean_free_path_along_worst_axis_1e-16_ohm_m2": 165}, "structure": {"cell": {"a": 4.236, "b": 4.585, "c": 11.562}, "sites": [["La", "2a", 0, 0, 0], ["Y", "2b", 0.5, 0, 0.2813], ["Ga", "2b", 0.5, 0, 0.5609], ["Sn", "2a", 0, 0, 0.7168]], "relaxed_in": "r²SCAN", "starting_structure": "a calculated one from the Alexandria database"}, "ground_state": {"method": "r²SCAN", "program": "dft", "energy_above_hull_meV_per_atom": 69, "magnetic_order": "antiferromagnetic", "kind_of_order_is_decided_in_this_method": false}, "notes_on_the_results": {"notes": ["The plasma frequency is 3.58 eV along a, 1.22 along b and 0.91 along c, with a root mean square of 2.25. On their own k-mesh, these sums have 0.40 states per eV and atom at the Fermi level.", "The resistivity times λ is 15.6 × 10⁻¹⁶ Ω m² along a, 117 along b and 165 along c, with a harmonic mean of 38.2.", "The remaining notes are on the crystal's structure and ground state.", "The magnetic order is undecided, since the lowest states are too close to rank with confidence. Only some starts reach its moments, and DFT often gives such a metal moments that the real one lacks, so this one's may not be real."]}, "run_times": {"this_property": ["r²SCAN single point with band energies, 7 runs (8 atoms, 880 k-points, spin-polarised): from 35 s (bands at 420 k-points) to 80 s (bands at 1,089 k-points) on 16 vCPUs (AMD EPYC), summing to 6.0 min.", "BoltzTraP2, band interpolation and Boltzmann transport, 4 runs (8 atoms, 12 bands): from 4 s (72 irreducible k-points) to 8 s (1,089 irreducible k-points) on 4 vCPUs (Intel Xeon), summing to 20 s.", "Together these used 98 vCPU-minutes."]}}